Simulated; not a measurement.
{"material": "amorphous Ta₅₄Ti₃₆Si₁₀ oxide", "nominal_atomic_percent": {"O": 69.42, "Si": 3.06, "Ta": 16.51, "Ti": 11.01}, "how_its_cells_were_made": "The learned potential PET-MAD-S 1.6 cooled 6 melts of about 99 atoms (starting temperature 4100 to 4400 K) at 90 to 98 K/ps, with its pressure corrected to DFT's, to 45% of their starting temperature, and then to 300 K in a few ps. VASP, in r²SCAN+rVV10 without spin, then relaxed each glass's atoms and volume at 0 K. Springs kept the hot anions from pairing. So fast a quench leaves more disorder than a real glass has, and the composition may really crystallise or unmix.", "cell": "Number 3 of 6. One cell's values scatter about the glass's.", "atoms_in_the_cell": {"O": 68, "Si": 3, "Ta": 16, "Ti": 11}, "structure": {"method": "A learned potential's quench, last relaxed in r²SCAN+rVV10 by our DFT code.", "cubic_cell_side_angstrom": 10.853, "positions_angstrom": {"O": [[6.24, 4.16, 9.0], [9.05, 3.82, 2.74], [8.22, 1.61, 1.42], [5.17, 4.99, 6.37], [4.64, 8.07, 10.22], [10.3, 7.47, 0.81], [8.6, 6.27, 2.38], [4.7, 3.83, 4.33], [0.08, 5.05, 6.92], [2.14, 4.23, 9.95], [2.83, 8.15, 2.64], [5.9, 6.57, 8.09], [2.13, 6.57, 0.35], [6.88, 1.59, 9.79], [7.04, 8.99, 8.29], [10.07, 5.59, 4.44], [2.94, 2.85, 2.42], [1.92, 9.26, 0.27], [6.87, 7.36, 4.18], [9.01, 0.3, 5.24], [6.75, 10.0, 4.72], [0.93, 6.52, 2.8], [0.89, 2.27, 8.37], [7.49, 5.48, 5.61], [1.99, 5.09, 5.1], [2.25, 0.48, 3.26], [0.13, 4.8, 0.8], [4.26, 2.6, 10.19], [6.7, 3.07, 6.69], [4.38, 6.7, 4.56], [2.98, 9.04, 8.4], [10.07, 0.99, 9.97], [7.35, 2.12, 4.24], [7.52, 7.28, 0.14], [7.39, 9.84, 10.58], [0.65, 9.28, 2.95], [9.87, 9.93, 0.92], [4.88, 4.91, 0.52], [3.57, 2.94, 7.52], [6.75, 0.48, 6.98], [2.62, 0.75, 9.71], [1.13, 2.37, 4.99], [8.94, 8.72, 3.94], [6.4, 4.82, 2.96], [4.78, 1.43, 5.47], [5.05, 10.41, 8.93], [3.46, 5.53, 2.46], [5.0, 8.79, 6.53], [9.43, 3.13, 5.68], [0.28, 6.02, 9.4], [8.49, 5.56, 8.14], [7.42, 4.26, 0.65], [3.03, 10.27, 5.9], [2.1, 8.0, 5.17], [10.4, 0.84, 3.03], [0.65, 1.99, 1.18], [5.68, 2.65, 1.68], [4.37, 9.83, 3.86], [0.68, 10.06, 5.32], [9.24, 1.39, 7.65], [0.54, 3.93, 3.25], [7.01, 9.29, 2.23], [5.54, 7.21, 1.64], [0.51, 10.57, 7.98], [9.54, 8.17, 9.06], [0.73, 7.79, 7.36], [9.24, 7.4, 6.33], [4.63, 10.18, 0.73]], "Si": [[7.3, 8.87, 3.75], [10.62, 1.11, 8.45], [1.16, 5.38, 10.56]], "Ta": [[6.04, 3.09, 10.49], [7.47, 2.96, 2.61], [1.28, 2.11, 3.03], [8.93, 8.51, 10.7], [3.38, 9.96, 10.14], [10.15, 6.5, 7.86], [1.07, 8.1, 1.56], [2.56, 6.49, 4.07], [1.59, 9.35, 7.02], [5.07, 10.42, 5.51], [8.15, 1.79, 6.09], [2.46, 9.64, 4.01], [2.67, 2.63, 9.1], [5.35, 8.29, 8.29], [0.22, 4.06, 5.28], [9.92, 0.94, 1.01]], "Ti": [[10.12, 10.24, 4.21], [6.77, 0.0, 8.76], [4.06, 6.41, 0.89], [4.4, 3.84, 2.49], [10.26, 5.27, 2.41], [4.87, 3.13, 6.15], [8.67, 6.73, 4.83], [6.85, 5.05, 7.53], [5.78, 5.6, 4.69], [6.01, 8.97, 0.75], [7.11, 5.91, 1.44]]}}, "density": {"method": "The volume that VASP's r²SCAN+rVV10 gave after the learned potential's quench.", "known_error": "It was 4% from the measured density (root mean square) in 45 oxide glasses and dense films.", "g_per_cm3": 5.97}, "thermal_conductivity": {"method": "Calculated by the harmonic theory of Allen and Feldman, in r²SCAN+rVV10 without spin, by our plane-wave PAW DFT code. That relaxed the cell's atoms again at its volume, to 0.003 eV/Å, and found its force constants by perturbation theory, at 500 eV and Γ. They were interpolated to 4×4×4 wavevectors, with the long-ranged forces of the Born charges. A mode's diffusivity sums its couplings to the others by the heat flux, and we gave that sum's delta function a Gaussian's standard deviation of 1.2 meV, which is four spacings of the lower half of the modes. The modes have Bose–Einstein statistics, and the structure is frozen at every temperature. Anharmonicity, the long free paths of sound waves, any electrons' heat and a film's interfaces are left out.", "known_error": "It usually reads low, and it failed its check on films. For about 55 bulk oxide glasses at room temperature, it gave a median 0.8 of the measured value, and 0.65 to 1.1 for eight in ten. About a quarter of those were measured as diffusivities, which we multiplied by our own heat capacities. For 19 oxide and nitride films the median was 0.8 too, but that range was 0.5 to 1.6, and it predicted the changes between one laboratory's films no better than assuming none. In–Zn and In–Ga–Zn oxides read 0.45 to 0.75, and no oxide of Hf or Zr could be checked. Other temperatures are nearly unchecked, and the cold values can be much lower still, as Si₃N₄'s was at 100 K.", "at_300_k_w_per_m_k": 0.799, "along_x_y_and_z_at_300_k_w_per_m_k": [0.822, 0.773, 0.802], "by_temperature_w_per_m_k": {"100 K": 0.388, "150 K": 0.542, "200 K": 0.654, "250 K": 0.737, "300 K": 0.799, "400 K": 0.882, "500 K": 0.931, "600 K": 0.962}}, "dielectric_response": {"method": "Perturbation theory in r²SCAN+rVV10 by our DFT code, on a shifted 2×2×2 mesh, with the ions' part from the harmonic modes at Γ. One soft mode can dominate that part in a cell.", "known_error": "These weren't themselves checked against measurements. In 356 oxide cells both constants were a median 2% above those of a method in VASP, whose static constant erred by about 25% against measured oxides. That one was 1.6 to 1.8 times too high for five of nine films with much La or Zr, and only 0.4 to 0.6 of the four highest measured constants, those of Nb₂O₅, SrTa₂O₆, LaLuO₃ and a bismuth borate.", "electronic_dielectric_constant": 4.45, "static_dielectric_constant": 20.6, "mean_born_charges_e": {"O": -2.51, "Si": 4.42, "Ta": 6.4, "Ti": 4.99}}, "run_times": ["r²SCAN+rVV10 relaxation, perturbation theory with a field and Allen–Feldman sums in our DFT code (98 atoms): 560 s on 16 vCPUs (AMD EPYC)."]}